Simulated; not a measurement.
{"formula": "LiZnAsO4·H2O", "space_group": "Pna2_1", "property": "a calculation that gave no result", "of": {"calculation": "a switching path"}, "method": {"name": "a switching path, for the crystal as relaxed in r²SCAN", "program": "The DFT code for the ground state"}, "notes": ["The remaining notes are on the crystal's structure and ground state.", "The gap in r²SCAN is typically 20 to 30% too narrow, by our tests."], "structure": {"cell": {"a": 11.032, "b": 8.221, "c": 5.098}, "sites": [["Li", "4a", 0.1827, 0.1737, 0], ["Zn", "4a", 0.1222, 0.3685, 0.499], ["H", "4a", 0.0167, 0.9609, 0.3431], ["H", "4a", 0.035, 0.8312, 0.5677], ["As", "4a", 0.1674, 0.5828, 0.9945], ["O", "4a", 0.0182, 0.0838, 1.0028], ["O", "4a", 0.0418, 0.6842, 0.9034], ["O", "4a", 0.1639, 0.3923, 0.867], ["O", "4a", 0.183, 0.5665, 0.3239], ["O", "4a", 0.2115, 0.1803, 0.3694]], "relaxed_in": "r²SCAN", "starting_structure": "a measured one from the Crystallography Open Database"}, "ground_state": {"method": "r²SCAN", "program": "dft", "energy_above_hull_meV_per_atom": 15, "magnetic_order": "none"}, "notes_on_the_results": {"notes": ["The polarisation would be the change from a reference, a non-polar structure halfway to the reversed crystal, and each near one that DFT was given couldn't be relaxed, or changed too far as it relaxed. The search went on to far references, which take a large shear, or a shift of over 1.2 Å for some atom or 0.56 Å as a root mean square, but any that DFT was given couldn't be relaxed, or changed too far as it relaxed. Of six far references that were found, DFT was given only the two that a learned potential, PET-OMat, chose after relaxing each itself. No value here is the potential's."]}, "run_times": {"this_calculation": ["r²SCAN relaxation, 8 runs (40 atoms): from 9 s (24 k-points, 2 steps) to 43 s (24 k-points, 23 steps) on 16 vCPUs (AMD EPYC), summing to 3.2 min.", "r²SCAN single point, 3 runs (40 atoms, 96 k-points): 14 to 15 s each on 16 vCPUs (AMD EPYC), summing to 43 s.", "The learned potential PET-OMat, screening of polarisation-switching paths (40 atoms, 6 paths): 98 s on 4 vCPUs (AMD EPYC).", "r²SCAN relaxation, unconverged (40 atoms, 24 k-points, 30 steps): 75 s on 16 vCPUs (AMD EPYC).", "Together these used 90 vCPU-minutes."]}}